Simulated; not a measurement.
{"formula": "Mn2O(PO4)", "space_group": "P-1", "property": "Bader charges", "method": {"name": "r²SCAN+U (U = 1.7 eV on Mn), with Bader's analysis of the density", "program": "our DFT code", "known_error": "In our tests on over 100 crystals, our DFT code's and VASP's mean charges of an element differed by 0.01 e in the median, and by about 0.3 e at most, in perchlorates, where our DFT code's match a calculation with all the electrons."}, "notes": ["Sites are numbered by element in the order of the structure's list, and are given only where an element's atoms differ by 0.05 e or more.", "A Bader charge is not an oxidation state: in a salt it's usually smaller, and in an alloy it also counts how the atoms share the space.", "Our own script averages the atoms' charges, and gives any maximum of the density on a bond between two like atoms of a non-metal or metalloid to those atoms.", "The remaining notes are on the crystal's structure and ground state.", "In our tests on oxides, the gap in r²SCAN with a U missed measured ones by 0.5 eV on average, and was about as often too wide as too narrow.", "r²SCAN+U can choose the wrong magnetic order, or give one to a crystal that really has none."], "values": {"mean_charges_e": {"Mn": 1.72, "P": 3.88, "O": -1.46}, "charges_of_unlike_sites_e": {"Mn1": 1.59, "Mn2": 1.85, "O1": -1.5, "O2": -1.55, "O3": -1.22, "O4": -1.5, "O5": -1.56}, "mean_basin_volumes_Å3": {"Mn": 10.5, "P": 2.8, "O": 14.2}}, "structure": {"cell": {"a": 5.008, "b": 6.431, "c": 6.83, "alpha": 110.97, "beta": 100.85, "gamma": 104.27}, "sites": [["Mn", "2i", 0.1342, 0.0493, 0.2469], ["Mn", "2i", 0.3383, 0.7409, 0.8775], ["P", "2i", 0.3259, 0.6134, 0.3138], ["O", "2i", 0.0819, 0.3873, 0.2804], ["O", "2i", 0.2012, 0.729, 0.1748], ["O", "2i", 0.2734, 0.0434, 0.9636], ["O", "2i", 0.4237, 0.4529, 0.7607], ["O", "2i", 0.4366, 0.7825, 0.5595]], "relaxed_in": "r²SCAN+U (U = 1.7 eV on Mn)", "starting_structure": "a calculated one from the Materials Project"}, "ground_state": {"method": "r²SCAN+U", "program": "our DFT code", "energy_above_hull_meV_per_atom": 33, "magnetic_order": "antiferromagnetic"}, "notes_on_the_results": {"notes": ["The remaining notes are on the crystal's structure and ground state.", "Another structure of this formula, one from the Materials Project in space group P-1 too but with its atoms arranged differently, lies 32 meV per atom below the crystal."]}, "run_times": {"this_property": ["Our DFT code, r²SCAN+U single point with Bader charges (32 atoms, 120 k-points, spin-polarised): 2.2 min on 16 vCPUs (Intel Xeon)."]}}